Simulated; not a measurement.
{"formula": "Mg3AlSb3", "space_group": "Pnma", "property": "relaxed structure and formation energy", "method": {"name": "r²SCAN", "program": "dft", "known_error": "On compounds other than oxides and halides in our tests, it missed measured formation enthalpies by 0.06 eV per atom and volumes by 1.6% on average. Its competing phases and elements may have used any of our builds. Put on one zero, their energies agreed within 0.13 meV per atom in nine of ten, but about one magnetic run in fifty ended in another state."}, "notes": ["The values with spin–orbit coupling rest on a further run, with no atom moved. All the others leave it out.", "The hull is built from a list of measured and predicted phases of these elements, in the same method. Most of those were relaxed by a learned potential and then loosely by DFT, which in a few left the potential's cell as it was.", "A label such as Mg1 counts that element's sites, in the structure's order.", "The formation energy is relative to hcp Mg, fcc Al and rhombohedral Sb."], "caution": "Some of these results are doubtful; see the notes after them.", "structure": {"cell": {"a": 11.888, "b": 4.241, "c": 13.868}, "sites": [["Mg", "4c", 0.0563, 0.25, 0.1028], ["Mg", "4c", 0.2605, 0.25, 0.2839], ["Mg", "4c", 0.3363, 0.25, 0.0033], ["Al", "4c", 0.0621, 0.25, 0.7044], ["Sb", "4c", 0.0446, 0.25, 0.3692], ["Sb", "4c", 0.116, 0.25, 0.8931], ["Sb", "4c", 0.2686, 0.25, 0.6259]], "relaxed_in": "r²SCAN", "before_relaxation": {"source": "a guess, made by putting other elements into another crystal's structure, and relaxing or resizing it with learned potentials", "space_group": "Pnma", "cell": {"a": 12.005, "b": 4.241, "c": 13.644}, "sites": [["Mg", "4c", 0.0563, 0.25, 0.1108], ["Mg", "4c", 0.2651, 0.25, 0.2837], ["Mg", "4c", 0.338, 0.25, 0.003], ["Al", "4c", 0.0595, 0.25, 0.7035], ["Sb", "4c", 0.0491, 0.25, 0.3676], ["Sb", "4c", 0.1134, 0.25, 0.8948], ["Sb", "4c", 0.2646, 0.25, 0.6247]]}}, "values": {"formation_energy_eV_per_atom": -0.343, "energy_above_hull_meV_per_atom": 104, "cohesive_energy_eV_per_atom": 2.68, "band_gap_eV": 0.2, "gap_is_direct": false, "least_direct_gap_eV": 0.3, "density_g_per_cm3": 4.42, "volume_Å3_per_atom": 24.97, "magnetic_order": "none", "formation_energy_with_spin_orbit_eV_per_atom": -0.342, "band_gap_with_spin_orbit_eV": 0.16, "least_direct_gap_with_spin_orbit_eV": 0.27, "dimensions_of_bonding": 3, "is_polar": false, "nearest_neighbours_Å": {"Al–Sb": 2.67, "Mg–Sb": 2.83}, "neighbours": {"Mg1": "6 Sb (2 at 2.95, 3 at 2.99 and 1 at 3.70 Å), 2 Mg at 3.49 and 3.60 Å and 2 Al at 3.69 Å", "Mg2": "5 Sb (1 at 2.83, 2 at 2.99 and 2 at 3.07 Å), 2 Al at 3.19 Å and 1 Mg at 3.49 Å", "Mg3": "6 Sb at 2.99 to 3.16 Å", "Al": "4 Sb (2 at 2.67, 1 at 2.68 and 1 at 2.69 Å) and 2 Mg at 3.19 Å", "Sb1": "2 Al at 2.67 Å and 5 Mg (4 at 2.83 to 3.16 and 1 at 3.70 Å) [1 more Mg at 3.99 Å]", "Sb2 and Sb3": "1 Al at 2.68 to 2.69 Å and 6 Mg at 2.95 to 3.07 Å"}, "lowest_mixture_of_other_formulas": [{"formula": "Mg3Sb2", "space_group": "Ia-3", "share_of_atoms": 0.714, "formation_energy_eV_per_atom": -0.517, "structure_is_from": "the Materials Project"}, {"formula": "AlSb", "space_group": "F-43m", "share_of_atoms": 0.286, "formation_energy_eV_per_atom": -0.27, "structure_is_from": "the Materials Project"}], "energy_above_that_mixture_meV_per_atom": 104}, "notes_on_the_results": {"notes": ["DFT reaches this structure both by itself and after a learned potential has taken the relaxation's first steps. No distortion of lower symmetry was looked for, except any that an order of spins or orbitals brings, so the crystal may be unstable against one.", "With a gap as narrow as this crystal's, r²SCAN can put the wrong valley lowest, as it does in Ge.", "The Mg₃Sb₂ in the mixture lies 21 meV per atom below its usual form, which is in space group P-3m1 (COD 1539534).", "Another structure of this formula, one built by analogy with a form of Sr₃AlSb₃, in space group Cmce, lies 10 meV per atom above the crystal.", "No moments survive from a start with parallel spins.", "The band gap is indirect, from Γ to the zone-boundary point k = (0, 0.5, 0.5). The least direct gap lies at Γ. Here k is in the reciprocal axes of the conventional cell.", "Spin–orbit coupling changes the gap by at most a third, and on average narrows the direct gaps by under a third of the least one, so the bands are taken not to be inverted by it. Its band edges weren't searched for again with spin–orbit coupling, so its gap with that may be too wide.", "In r²SCAN, a gap as narrow as this crystal's is often half the real one, or less."]}, "run_times": {"relaxation_and_ground_state": ["The learned potential PET-MAD, first guess at the structure, which DFT may not use (28 atoms): 14 s on 4 vCPUs (AMD EPYC).", "r²SCAN single point, 4 runs (28 atoms): from 24 s (20 k-points, light settings) to 53 s (12 k-points, spin-polarised) on 4 vCPUs (Intel Xeon), summing to 2.7 min.", "r²SCAN single point, 2 runs (28 atoms): 7 s (20 k-points, spin-polarised, light settings) and 9 s (56 k-points) on 16 vCPUs (AMD EPYC).", "r²SCAN relaxation, 2 runs (28 atoms): 9 s (12 k-points, 4 steps) and 17 s (32 k-points, 6 steps) on 16 vCPUs (AMD EPYC).", "r²SCAN single point with band energies, 2 runs (28 atoms, 40 k-points): 11 s (bands at 18 k-points) and 31 s (bands at 71 k-points) on 16 vCPUs (AMD EPYC).", "r²SCAN+SOC single point with band energies (28 atoms, 20 k-points, bands at 12 k-points): 28 s on 16 vCPUs (AMD EPYC).", "Together these used 42 vCPU-minutes."]}}